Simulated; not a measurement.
{"material": "amorphous Co₇₆B₂₄", "nominal_atomic_percent": {"B": 24.0, "Co": 76.0}, "how_its_cells_were_made": "The learned potential PET-OMat-S 1.0 cooled 4 melts of about 100 atoms (starting temperature 2500 to 2600 K) at 69 to 73 K/ps, with its pressure corrected to DFT's, to 45% of their starting temperature, and then to 300 K in a few ps. VASP, in r²SCAN at one k-point, with collinear spin from a ferromagnetic start, then relaxed each glass's atoms and volume at 0 K. So fast a quench leaves more disorder than a real glass has, and the composition may really crystallise or unmix.", "cell": "Number 1 of 4. One cell's values scatter about the glass's.", "atoms_in_the_cell": {"B": 24, "Co": 76}, "structure": {"method": "A learned potential's quench, relaxed in r²SCAN by VASP.", "cubic_cell_side_angstrom": 9.83, "positions_angstrom": {"B": [[9.81, 1.09, 2.66], [6.46, 1.72, 4.88], [0.0, 4.56, 7.72], [9.35, 6.82, 9.26], [6.64, 0.21, 9.5], [9.18, 0.67, 1.02], [3.55, 7.94, 5.91], [5.27, 3.92, 7.88], [1.46, 9.21, 7.73], [5.88, 6.08, 1.3], [4.25, 4.76, 6.46], [0.46, 2.46, 6.16], [2.9, 9.71, 4.93], [0.98, 5.94, 2.8], [4.21, 6.49, 6.9], [3.89, 1.31, 8.64], [4.93, 9.22, 2.43], [2.38, 3.8, 1.32], [5.47, 2.99, 3.93], [3.33, 9.13, 1.48], [6.64, 7.59, 4.93], [1.17, 6.86, 4.28], [7.68, 7.83, 1.72], [7.62, 7.33, 6.44]], "Co": [[0.05, 0.47, 6.31], [1.05, 8.02, 9.67], [9.67, 2.42, 4.26], [4.92, 6.29, 4.91], [6.29, 4.49, 9.63], [5.42, 8.05, 6.69], [2.13, 1.85, 5.29], [1.67, 3.86, 9.15], [4.97, 9.35, 8.62], [0.28, 0.41, 9.0], [7.73, 4.64, 1.77], [6.11, 2.82, 1.46], [7.12, 6.42, 3.17], [3.35, 7.43, 0.49], [5.92, 3.58, 5.87], [9.34, 6.6, 1.51], [9.04, 8.05, 4.68], [2.96, 7.87, 3.99], [7.06, 8.12, 8.28], [9.16, 5.5, 3.84], [7.5, 3.55, 3.99], [1.03, 9.82, 4.02], [2.65, 1.82, 0.66], [9.38, 8.23, 7.54], [3.0, 7.74, 7.91], [1.29, 4.32, 4.44], [0.38, 4.21, 2.08], [7.35, 5.62, 5.37], [8.43, 2.45, 2.18], [8.53, 8.74, 0.11], [4.75, 7.17, 2.58], [7.92, 2.3, 9.73], [9.19, 8.9, 2.47], [5.96, 8.37, 0.84], [3.48, 5.2, 8.32], [5.75, 0.77, 6.69], [6.03, 5.68, 7.28], [9.55, 2.59, 8.0], [7.46, 9.29, 5.9], [7.27, 0.48, 1.53], [0.42, 2.35, 0.62], [7.47, 3.72, 7.79], [8.12, 0.7, 3.97], [4.13, 3.24, 9.61], [0.11, 6.26, 5.98], [2.74, 9.64, 9.34], [1.5, 8.33, 5.91], [1.7, 5.77, 0.73], [3.36, 0.12, 6.85], [8.37, 5.94, 7.71], [7.95, 0.58, 8.0], [1.32, 0.11, 1.47], [5.14, 6.81, 9.07], [4.93, 9.07, 4.65], [1.58, 7.76, 2.24], [9.15, 4.6, 9.65], [5.73, 1.15, 3.12], [5.45, 4.78, 3.03], [9.05, 4.08, 5.93], [7.45, 6.49, 0.12], [7.97, 2.01, 6.1], [2.98, 5.51, 3.09], [1.9, 1.71, 7.91], [1.15, 6.15, 8.13], [4.38, 1.6, 5.01], [2.56, 6.05, 5.79], [3.88, 2.72, 7.09], [3.64, 3.89, 4.74], [3.31, 0.52, 3.03], [1.69, 2.35, 2.81], [4.81, 0.81, 0.82], [5.86, 2.0, 8.64], [1.75, 3.94, 6.77], [3.96, 2.93, 2.46], [4.09, 5.15, 1.02], [6.78, 8.72, 3.26]]}}, "density": {"method": "The volume that VASP's r²SCAN gave after the learned potential's quench.", "known_error": "Against 31 measured amorphous metals it was 3% high on average, and its root-mean-square error in a change was 9%.", "g_per_cm3": 8.28}}